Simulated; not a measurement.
{"formula": "RbKTeF6", "space_group": "P3", "property": "band gap", "method": {"name": "HSE06, without phonons or spin–orbit coupling, but for the values that name the coupling", "program": "dft"}, "notes": ["HSE06's band edges were sought on its k-mesh, at points where the ground state's bands lie at or near their edges, and where its own levels pointed to a narrower gap. So a place that symmetry doesn't fix is usually taken from those bands, and is only rough.", "The change that spin–orbit coupling makes to the gap is from HSE06 made self-consistent with it.", "Coordinates of k are in the reciprocal axes of the conventional cell."], "values": {"band_gap_eV": 6.26, "gap_type": "indirect", "valence_top_at": "near k = (0.67, −0.33, 0.46)", "conduction_bottom_at": "M", "least_direct_gap_eV": 6.37, "least_direct_gap_at": "H", "band_gap_with_spin_orbit_eV": 6.03, "least_direct_gap_with_spin_orbit_eV": 6.17}, "structure": {"cell": {"a": 6.452, "c": 4.193}, "sites": [["Rb", "1a", 0, 0, 0], ["K", "1b", "1/3", "2/3", 0.3751], ["Te", "1c", "2/3", "1/3", 0.7498], ["F", "3d", 0.0297, 0.4316, 0.8722], ["F", "3d", 0.4068, 0.2617, 0.4434]], "relaxed_in": "r²SCAN", "starting_structure": "a calculated one from the Alexandria database"}, "ground_state": {"method": "r²SCAN", "program": "dft", "energy_above_hull_meV_per_atom": 11, "band_gap_eV": 5.32, "band_gap_with_spin_orbit_eV": 5.1, "magnetic_order": "none"}, "notes_on_the_results": {"on_the_method": {"known_error": "In our tests on 19 halides to which it gave over 6 eV, HSE06 was 2 eV narrower than the measured gap on average."}}, "run_times": {"this_property": ["HSE06 single point with band energies, 2 runs (9 atoms, 36 k-points, bands at 3 k-points): 18 to 25 s each on 16 vCPUs (Intel Xeon).", "HSE06+SOC single point with band energies (9 atoms, 36 k-points, bands at 3 k-points): 64 s on 16 vCPUs (AMD EPYC).", "Together these used 29 vCPU-minutes."]}}